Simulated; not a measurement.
{"material": "amorphous SiO₂/largely crystalline HfO₂ with an oxide layer of 75% Sc and 25% Zr", "family": "dipole layers between amorphous silica and largely crystalline hafnia", "design": {"dopant": "Sc", "codopant": "Zr", "share": 25}, "added_cations_1e14_per_cm2": {"Sc": 5.44, "Zr": 1.81}, "method": "Learned potentials made this structure. NEP89 quenched the two films, and PET-MAD relaxed them, and then, with every mass set to 25 u, melted the middle of the stack at 5000 K, held it at 3200 K for 4.5 ps, cooled it to 1400 K in 9 ps and then to 100 K, and relaxed it. r²SCAN at 500 eV (PAW, Γ point, dipole correction) then relaxed it for up to 12 steps, towards 0.12 eV/Å. Atoms tagged 0 stayed where the potentials put them, and those tagged 2 moved as one body. The undoped stacks' and crystalline oxides' values were calculated beforehand in the DFT code, with the same PAW files. A threshold shift is the vacuum step of a blank, which is the same stack with a layer of HfO₂, less this stack's.", "check_against_measurements": "This method missed its check: for six elements, differences between mean shifts were 0.32 V off, where 0.25 was allowed and predicting no change gives 0.44. That supports a large change's direction, and not its size. The other quantities are unchecked. Measured with Sc alone, in other stacks: −0.05 V for a whole film of its oxide, with fixed charge taken out (Adachi et al., ECS Transactions 11(4), 157, 2007). No measured shift was compared for Zr.", "limits": "There is no silicon channel, gate metal or fixed charge, and the layer was put at the interface by hand. The potentials have no explicit long-range electrostatics. PET-MAD's energies favour large dipoles more than r²SCAN's do, so it probably exaggerates differences between layers. The slab's free faces can set its gap. The melt's height is fixed by an assumed volume for each oxide, which the added thickness mostly repeats.", "note": "This is one small glass. Its step scatters from glass to glass by 0.6 to 1.2 V, depending on the layer, so only the mean of many is a prediction. A state's shares are as the DFT code divides it among the atoms, and another division would give other shares.", "zero_of_the_shifts": "The blank only adds HfO₂ to HfO₂, which should shift nothing, yet its vacuum step lies 0.26 ± 0.05 V from that of the stack with no layer, for an unknown cause. So the zero of these shifts is unsure by about that much, and those from the blank were mostly more negative than the measured ones. This layer's mean shift is negative from the blank and positive from the stack with no layer, so the calculation doesn't show which way it moves a threshold.", "threshold_shift_of_all_cells_V": {"mean": -0.124, "standard_error": 0.065, "cells": 127, "mean_from_the_stack_with_no_layer": 0.14}, "r2SCAN": {"vacuum_step_hafnia_less_silica_eV": -0.785, "slab_gap_eV": 4.261, "highest_filled_state_shares": {"Si": 0.0, "O": 0.95, "Hf": 0.05, "Zr": 0.0, "Sc": 0.0}, "lowest_empty_state_shares": {"Si": 0.03, "O": 0.3, "Hf": 0.03, "Zr": 0.56, "Sc": 0.09}, "threshold_shift_V": -0.611, "largest_force_left_eV_per_angstrom": 0.099, "dopants": {"Sc": {"effective_coordination_number": 4.61, "oxygen_bond_angstrom": 2.054, "share_of_its_oxygens_on_Si": 0.36, "share_of_its_oxygens_on_Hf": 0.68}, "Zr": {"effective_coordination_number": 4.38, "oxygen_bond_angstrom": 2.009, "share_of_its_oxygens_on_Si": 0.44, "share_of_its_oxygens_on_Hf": 0.67}}, "Si_O_Si_bridges": 42, "oxygens_on_one_Si": 12, "O_O_bonds": 0}, "structure_from_the_learned_potentials": {"cell_angstrom": [10.5, 10.5, 29.0], "elements": "Si O O Si O O O O O O O O O O Si O O O O Si O Si O Si O O O Si O O Si O Si Si O O O O O Si O O Si Si Si Si Si O O O O O O Si Si O O O Si Si Si Si O O O O O O Si Si O O O O Hf O O Hf Hf O O Hf O O O O O Hf Hf O O Hf Hf O O Hf O O O O O Hf O O O Hf Hf Hf O O Hf O O O Hf O O O O O O O O Hf O Hf Hf Hf Hf O O O O O O O O Hf Hf Hf Hf O O O Zr O O O O O O O Sc Sc Sc O O O Zr Sc O Sc O Sc O", "tags": "100111110011010010000000101011011001100100010100000110010011110011111001221221222221111112221121211121212221121212221122112211212111221212221111111111111111111111111", "positions_angstrom": [[5.448, 5.18, 10.076], [6.033, 1.217, 6.508], [3.886, 8.082, 8.824], [0.722, 4.932, 13.989], [1.123, 1.326, 12.323], [8.958, 7.356, 16.119], [10.229, 0.397, 10.074], [6.465, 3.958, 10.464], [4.447, 2.524, 8.235], [1.002, 2.716, 5.471], [3.12, 3.016, 12.676], [8.076, 2.578, 12.065], [8.086, 0.843, 8.194], [1.529, 7.86, 9.952], [3.244, 1.565, 8.764], [6.092, 9.52, 8.04], [0.755, 4.7, 12.34], [9.304, 9.105, 8.243], [6.905, 5.936, 6.237], [1.547, 9.244, 6.075], [5.449, 5.414, 8.487], [9.769, 4.477, 8.704], [0.288, 3.91, 7.604], [2.596, 6.413, 6.198], [6.52, 0.138, 12.571], [10.462, 9.365, 5.796], [7.956, 9.849, 10.435], [6.982, 0.121, 7.21], [1.04, 9.368, 11.939], [3.972, 4.914, 10.61], [2.14, 1.703, 6.086], [8.636, 5.084, 11.567], [1.31, 7.825, 11.538], [4.805, 9.402, 9.011], [7.857, 9.764, 6.142], [8.899, 3.39, 9.573], [10.374, 7.08, 11.712], [8.753, 5.523, 8.014], [1.642, 5.239, 5.6], [2.769, 1.674, 11.935], [5.622, 3.816, 6.335], [9.032, 7.354, 6.179], [8.516, 5.862, 6.45], [7.904, 9.817, 12.049], [4.952, 2.414, 6.684], [0.161, 0.173, 11.635], [9.152, 8.893, 6.608], [4.192, 6.049, 6.178], [2.104, 0.169, 5.534], [2.278, 7.878, 5.493], [9.487, 4.816, 5.589], [2.792, 1.786, 10.304], [7.955, 9.811, 18.202], [5.515, 5.344, 6.851], [2.284, 7.912, 8.575], [5.175, 9.561, 10.592], [2.138, 6.531, 7.753], [2.01, 1.713, 7.722], [8.921, 10.345, 9.223], [8.706, 6.054, 15.184], [10.185, 5.527, 11.364], [7.987, 3.682, 10.918], [3.814, 0.082, 8.602], [1.738, 9.137, 7.678], [0.155, 5.227, 9.85], [9.282, 0.109, 12.581], [6.07, 6.473, 10.886], [3.78, 0.439, 12.386], [5.02, 9.919, 12.166], [0.465, 4.179, 6.014], [3.65, 2.209, 5.736], [4.95, 8.516, 13.017], [7.155, 10.196, 23.462], [1.907, 3.185, 23.48], [6.974, 8.393, 19.398], [1.907, 10.19, 23.468], [4.35, 6.682, 23.529], [9.886, 6.198, 17.975], [5.779, 3.186, 21.988], [9.594, 3.189, 23.526], [7.154, 3.193, 23.456], [0.534, 10.191, 21.996], [9.596, 6.692, 23.52], [6.25, 3.319, 14.497], [8.248, 6.854, 18.943], [0.635, 10.255, 19.897], [3.898, 4.644, 18.865], [2.074, 3.279, 16.372], [7.113, 4.981, 19.28], [1.907, 6.692, 23.478], [4.35, 3.18, 23.524], [0.536, 3.192, 22.005], [2.056, 5.034, 19.388], [6.118, 5.085, 17.464], [9.92, 4.94, 21.71], [2.317, 10.091, 15.986], [1.943, 8.438, 21.516], [0.874, 3.326, 19.9], [8.966, 4.937, 16.327], [2.108, 1.508, 15.27], [7.191, 8.44, 21.511], [8.962, 2.997, 17.122], [9.918, 8.442, 21.704], [2.291, 9.815, 17.927], [1.946, 4.943, 21.523], [8.449, 8.441, 23.093], [3.199, 1.433, 23.101], [7.198, 1.322, 19.245], [1.998, 8.471, 14.998], [7.193, 4.948, 21.507], [0.865, 1.584, 18.995], [4.35, 10.183, 23.526], [2.873, 7.03, 18.941], [9.596, 10.191, 23.519], [8.446, 1.44, 23.09], [7.19, 1.441, 21.504], [0.531, 6.525, 19.77], [5.88, 6.624, 19.845], [9.918, 1.444, 21.706], [4.663, 1.434, 21.705], [0.074, 10.311, 15.706], [0.002, 8.205, 17.877], [4.668, 4.937, 21.713], [3.199, 8.432, 23.102], [6.153, 3.15, 19.802], [1.49, 8.504, 19.207], [8.446, 4.94, 23.093], [9.11, 9.315, 16.579], [5.781, 10.186, 21.994], [1.137, 4.945, 17.537], [2.674, 2.339, 18.082], [7.232, 6.059, 14.511], [1.943, 1.445, 21.516], [4.667, 8.434, 21.711], [5.658, 8.312, 17.858], [7.156, 6.692, 23.472], [7.129, 2.582, 17.551], [0.537, 6.691, 22.001], [5.785, 6.687, 21.999], [3.202, 4.934, 23.106], [5.472, 4.898, 15.401], [8.951, 4.441, 18.741], [9.198, 1.678, 18.848], [4.343, 6.566, 15.995], [5.817, 9.993, 16.753], [4.275, 9.996, 15.604], [4.06, 3.659, 16.198], [8.814, 2.103, 15.187], [4.786, 5.724, 13.504], [9.934, 5.904, 14.15], [2.186, 5.444, 14.403], [5.417, 0.989, 17.986], [0.159, 1.523, 14.637], [3.158, 4.96, 12.342], [3.305, 7.265, 14.364], [0.365, 2.201, 17.078], [6.194, 10.174, 19.986], [7.779, 8.34, 12.624], [6.316, 6.963, 12.734], [4.773, 2.969, 18.03], [7.473, 9.947, 15.592], [4.574, 6.529, 18.025], [2.494, 7.086, 12.324], [7.352, 1.977, 13.804], [0.57, 3.56, 14.81]]}, "structure_after_r2SCAN": {"cell_angstrom": [10.5, 10.5, 29.0], "elements": "Si O O Si O O O O O O O O O O Si O O O O Si O Si O Si O O O Si O O Si O Si Si O O O O O Si O O Si Si Si Si Si O O O O O O Si Si O O O Si Si Si Si O O O O O O Si Si O O O O Hf O O Hf Hf O O Hf O O O O O Hf Hf O O Hf Hf O O Hf O O O O O Hf O O O Hf Hf Hf O O Hf O O O Hf O O O O O O O O Hf O Hf Hf Hf Hf O O O O O O O O Hf Hf Hf Hf O O O Zr O O O O O O O Sc Sc Sc O O O Zr Sc O Sc O Sc O", "tags": "100111110011010010000000101011011001100100010100000110010011110011111001221221222221111112221121211121212221121212221122112211212111221212221111111111111111111111111", "positions_angstrom": [[5.444, 5.209, 10.072], [6.033, 1.217, 6.508], [3.886, 8.082, 8.824], [0.616, 5.242, 13.924], [1.036, 1.448, 12.246], [8.672, 7.824, 15.783], [10.2, 0.443, 10.034], [6.448, 3.988, 10.485], [4.447, 2.524, 8.235], [1.002, 2.716, 5.471], [3.004, 3.144, 12.615], [8.073, 2.617, 12.088], [8.086, 0.843, 8.194], [1.5, 7.938, 9.926], [3.244, 1.565, 8.764], [6.092, 9.52, 8.04], [0.701, 4.912, 12.303], [9.304, 9.105, 8.243], [6.905, 5.936, 6.237], [1.547, 9.244, 6.075], [5.449, 5.414, 8.487], [9.769, 4.477, 8.704], [0.288, 3.91, 7.604], [2.596, 6.413, 6.198], [6.431, 0.275, 12.472], [10.462, 9.365, 5.796], [7.92, 9.876, 10.404], [6.982, 0.121, 7.21], [0.988, 9.473, 11.92], [3.951, 4.979, 10.58], [2.14, 1.703, 6.086], [8.608, 5.138, 11.526], [1.201, 7.938, 11.489], [4.805, 9.402, 9.011], [7.857, 9.764, 6.142], [8.897, 3.406, 9.587], [10.24, 7.225, 11.558], [8.753, 5.523, 8.014], [1.642, 5.239, 5.6], [2.687, 1.79, 11.889], [5.622, 3.816, 6.335], [9.032, 7.354, 6.179], [8.516, 5.862, 6.45], [7.818, 9.935, 12.015], [4.952, 2.414, 6.684], [0.091, 0.26, 11.603], [9.152, 8.893, 6.608], [4.192, 6.049, 6.178], [2.104, 0.169, 5.534], [2.278, 7.878, 5.493], [9.487, 4.816, 5.589], [2.743, 1.854, 10.265], [7.778, 10.216, 17.882], [5.515, 5.344, 6.851], [2.284, 7.912, 8.575], [5.143, 9.585, 10.589], [2.138, 6.531, 7.753], [2.01, 1.713, 7.722], [8.908, 10.35, 9.21], [8.593, 6.432, 14.969], [10.116, 5.649, 11.283], [7.976, 3.709, 10.934], [3.814, 0.082, 8.602], [1.738, 9.137, 7.678], [0.149, 5.276, 9.812], [9.213, 0.191, 12.524], [6.062, 6.55, 10.788], [3.694, 0.558, 12.329], [4.941, 10.048, 12.13], [0.465, 4.179, 6.014], [3.65, 2.209, 5.736], [4.818, 8.666, 12.996], [6.975, 10.605, 23.186], [1.727, 3.594, 23.204], [6.795, 8.806, 19.112], [1.727, 10.599, 23.191], [4.17, 7.091, 23.252], [9.718, 6.614, 17.747], [5.599, 3.594, 21.712], [9.414, 3.598, 23.25], [6.974, 3.602, 23.18], [0.354, 10.6, 21.72], [9.416, 7.102, 23.243], [6.137, 3.464, 14.39], [8.072, 7.272, 18.663], [0.431, 10.616, 19.648], [3.724, 5.087, 18.634], [1.948, 3.642, 16.15], [6.977, 5.384, 19.05], [1.727, 7.102, 23.202], [4.17, 3.589, 23.247], [0.356, 3.601, 21.729], [1.874, 5.441, 19.124], [5.988, 5.414, 17.265], [9.739, 5.349, 21.434], [2.169, 10.444, 15.764], [1.763, 8.847, 21.24], [0.712, 3.729, 19.637], [8.839, 5.37, 16.157], [1.975, 1.876, 15.05], [7.011, 8.849, 21.235], [8.927, 3.387, 16.969], [9.738, 8.85, 21.428], [2.1, 10.301, 17.713], [1.766, 5.352, 21.247], [8.269, 8.85, 22.817], [3.019, 1.842, 22.825], [7.088, 1.727, 18.987], [1.942, 8.709, 14.944], [7.013, 5.357, 21.231], [0.796, 1.944, 18.808], [4.17, 10.592, 23.25], [2.689, 7.455, 18.632], [9.416, 10.6, 23.243], [8.266, 1.849, 22.814], [7.01, 1.85, 21.228], [0.358, 6.948, 19.502], [5.714, 7.039, 19.572], [9.738, 1.853, 21.43], [4.483, 1.843, 21.428], [-0.024, 10.62, 15.399], [-0.18, 8.62, 17.57], [4.488, 5.346, 21.437], [3.019, 8.841, 22.826], [5.987, 3.551, 19.545], [1.303, 8.91, 18.93], [8.266, 5.349, 22.817], [8.949, 9.737, 16.272], [5.6, 10.595, 21.717], [0.954, 5.307, 17.298], [2.568, 2.755, 17.915], [7.148, 6.213, 14.283], [1.763, 1.854, 21.24], [4.486, 8.843, 21.434], [5.486, 8.734, 17.572], [6.976, 7.101, 23.196], [7.089, 2.964, 17.332], [0.357, 7.1, 21.725], [5.605, 7.096, 21.722], [3.022, 5.343, 22.83], [5.41, 5.092, 15.251], [8.822, 4.863, 18.558], [9.091, 2.056, 18.657], [4.312, 6.833, 15.781], [5.672, 10.438, 16.5], [4.128, 10.436, 15.365], [3.948, 3.948, 16.018], [8.748, 2.413, 15.1], [4.68, 5.864, 13.365], [9.904, 6.308, 14.029], [2.105, 5.595, 14.417], [5.283, 1.414, 17.725], [0.037, 1.876, 14.418], [3.077, 5.079, 12.272], [3.207, 7.488, 14.255], [0.297, 2.506, 16.906], [6.036, 10.582, 19.704], [7.66, 8.481, 12.635], [6.18, 7.112, 12.621], [4.567, 3.345, 17.891], [7.324, 10.533, 15.27], [4.428, 6.918, 17.794], [2.354, 7.179, 12.292], [7.241, 2.047, 13.861], [0.327, 3.898, 14.734]]}, "run_times": ["melt and quench of 2 cells with the learned potential PET-MAD, 64 runs (165 atoms): 1,986 to 4,777 s each on 4 vCPUs (AMD EPYC, Intel Xeon).", "r²SCAN relaxation, 128 runs (165 atoms): 116 to 967 s each on 16 vCPUs (AMD EPYC, Intel Xeon).", "HSE06 single point, 4 runs (165 atoms): 430 to 681 s each on 16 vCPUs (AMD EPYC)."]}